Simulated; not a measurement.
{"formula": "LaNiO3", "space_group": "I4/mcm", "property": "electric field gradients and quadrupole couplings", "method": {"name": "r²SCAN+U (U = 2.4 eV on Ni)", "program": "dft", "known_error": "In our tests on 74 crystals, none a known magnet or with a U, 83 quadrupole couplings lay typically 10% from the measured ones, but small ones can be far off, and in four salts with nearly degenerate d orbitals Fe's Mössbauer splittings were mostly 1.6 to 3 times too large."}, "notes": ["The gradients are for atoms at rest. Vzz is the tensor's principal value of largest size. A coupling is the size of eQVzz/h, for the isotope's tabulated quadrupole moment Q (Stone, IAEA, INDC(NDS)-0833, 2021). A site's number counts its element's sites in the structure's order.", "The gradients are those of the magnetic state, whose order, uneven filling of the orbitals or slight distortion can give a site a gradient or an asymmetry that the structure's symmetry forbids. Where it makes a site's atoms differ, the largest is given. An NQR line leaves out the hyperfine field of that order, which would split it.", "The remaining notes are on the crystal's structure and ground state.", "r²SCAN+U can choose the wrong magnetic order, or give one to a crystal that really has none."], "caution": "Some of these results are doubtful; see the notes after them.", "values": {"sites": {"La": {"Vzz_1e21_V_per_m2": -10.4, "asymmetry": 0.0, "Vzz_axis": "along c", "isotope": "139La", "quadrupole_coupling_size_MHz": 51.9, "highest_NQR_line_MHz": 11.1}, "Ni": {"Vzz_1e21_V_per_m2": null}, "O1": {"Vzz_1e21_V_per_m2": 12.0, "asymmetry": 0.0, "isotope": "17O", "quadrupole_coupling_size_MHz": 7.43, "highest_NQR_line_MHz": 2.23}, "O2": {"Vzz_1e21_V_per_m2": 11.5, "asymmetry": 0.03, "isotope": "17O", "quadrupole_coupling_size_MHz": 7.11, "highest_NQR_line_MHz": 2.13}}}, "structure": {"cell": {"a": 5.402, "c": 7.774}, "sites": [["La", "4b", 0, 0.5, 0.25], ["Ni", "4c", 0, 0, 0], ["O", "4a", 0, 0, 0.25], ["O", "8h", 0.2069, 0.7069, 0]], "relaxed_in": "r²SCAN+U (U = 2.4 eV on Ni)", "starting_structure": "a calculated one from the Open Quantum Materials Database"}, "ground_state": {"method": "r²SCAN+U", "program": "dft", "energy_above_hull_meV_per_atom": 0, "magnetic_order": "ferromagnetic"}, "notes_on_the_results": {"notes": ["In 10²¹ V/m², Vzz comes out as +0.51 (asymmetry 0.00) at Ni. That isn't given as a value, since it changes much with the k-points.", "At O1 and O2, a coarser mesh of k-points may change the gradient by up to a quarter, or by 0.04 × 10²¹ V/m² where it is small.", "The remaining notes are on the crystal's structure and ground state.", "The crystal's relaxation began in space group Fmmm with 10 atoms in the primitive cell, and ended within 0.03 Å of the higher symmetry of space group I4/mcm.", "The electrons with a U may settle in several states, and this is the lowest that a search found in this cell.", "The crystal comes out as a metal with its U, which suits insulators: a U favours moments, and an order of charges or orbitals that would open a gap can be missed."]}, "run_times": {"this_property": ["r²SCAN+U single point with electric field gradients, 2 runs (10 atoms, spin-polarised): 52 s (12×12×12 k-mesh) and 2.1 min (15×15×15 k-mesh) on 16 vCPUs (Intel Xeon)."]}}